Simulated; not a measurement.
{"series": "Capture at the levels of Co_Al in α-Al₂O₃", "what_changes": "the charge", "about": "These values are gathered from the members' own records, and the series may have further members that aren't given here. A pair of members is compared in the methods that have both. The methods disagree on it if two put it in opposite orders, each by more than any stated margin, and it's otherwise too close to tell if one is within that margin. Signs are counted likewise. A percentage is null where the mean size is within the margin. Agreement between methods doesn't show that they're right.", "quantities": [{"quantity": "the level above the valence band, in eV", "methods_and_checks": ["DFT, in supercells of 120 to 224 sites, with the screened hybrid HSE06, r²SCAN with 1/ε∞ of exact exchange (DD-r²SCAN), the middle-range hybrid HISS and plain r²SCAN. Each has its own band edges and its own curves, along the line between the two charges' minima. A small v is a vacancy. HSE06's levels passed their lab check, missing 55 measured ones, mostly in Si, Ge and GaN, by 0.13 eV on average (10% of the gap), while HISS's and r²SCAN's failed it. HSE06's differences within a host missed by 0.14 eV, nearly their own mean size, its only three in oxides were about 0.4 eV too shallow, and no gate oxide or silicon nitride was checked."], "members": [{"member": "(+1/0)", "note": "Its own record has further notes.", "HSE06": 1.12, "DD-r²SCAN": 1.77, "HISS": 1.31, "r²SCAN": 0.83}, {"member": "(-1/-2)", "HSE06": 6.75, "DD-r²SCAN": 8.11, "HISS": 7.39, "r²SCAN": 5.74}], "agreement": {"margin": 0.03, "all methods": {"on_each_member's_sign": {"agree": 2, "disagree": 0}, "on_each_pair's_order": {"agree": 1, "disagree": 0}}, "DD-r²SCAN against HSE06": {"on_each_member's_sign": {"agree": 2, "disagree": 0}, "on_each_pair's_order": {"agree": 1, "disagree": 0}, "mean_difference": 1.0, "mean_absolute_difference_as_percent_of_the_mean_size": 25.5, "mean_absolute_difference_in_changes_between_members_as_percent_of_their_mean_size": 12.6}, "HISS against HSE06": {"on_each_member's_sign": {"agree": 2, "disagree": 0}, "on_each_pair's_order": {"agree": 1, "disagree": 0}, "mean_difference": 0.415, "mean_absolute_difference_as_percent_of_the_mean_size": 10.5, "mean_absolute_difference_in_changes_between_members_as_percent_of_their_mean_size": 8.0}, "r²SCAN against HSE06": {"on_each_member's_sign": {"agree": 2, "disagree": 0}, "on_each_pair's_order": {"agree": 1, "disagree": 0}, "mean_difference": -0.65, "mean_absolute_difference_as_percent_of_the_mean_size": 16.5, "mean_absolute_difference_in_changes_between_members_as_percent_of_their_mean_size": 12.8}}}, {"quantity": "the mean of the two charges' relaxation energies, in eV", "methods_and_checks": ["DFT, in supercells of 120 to 224 sites, with the screened hybrid HSE06, r²SCAN with 1/ε∞ of exact exchange (DD-r²SCAN), the middle-range hybrid HISS and plain r²SCAN. Each has its own band edges and its own curves, along the line between the two charges' minima. A small v is a vacancy. These missed their lab check: 20 in HSE06, mostly in GaN, were too large by 0.17 eV on average (53% of their mean), as an offset and not a factor, though changes within a host were good to 28%."], "members": [{"member": "(+1/0)", "note": "Its own record has further notes.", "HSE06": 0.9, "DD-r²SCAN": 0.94, "HISS": 0.96, "r²SCAN": 0.84}, {"member": "(-1/-2)", "HSE06": 1.11, "DD-r²SCAN": 1.16, "HISS": 1.16, "r²SCAN": 1.08}], "agreement": {"margin": 0.03, "all methods": {"on_each_member's_sign": {"agree": 2, "disagree": 0}, "on_each_pair's_order": {"agree": 1, "disagree": 0}}, "DD-r²SCAN against HSE06": {"on_each_member's_sign": {"agree": 2, "disagree": 0}, "on_each_pair's_order": {"agree": 1, "disagree": 0}, "mean_difference": 0.045, "mean_absolute_difference_as_percent_of_the_mean_size": 4.5, "mean_absolute_difference_in_changes_between_members_as_percent_of_their_mean_size": 4.8}, "HISS against HSE06": {"on_each_member's_sign": {"agree": 2, "disagree": 0}, "on_each_pair's_order": {"agree": 1, "disagree": 0}, "mean_difference": 0.055, "mean_absolute_difference_as_percent_of_the_mean_size": 5.5, "mean_absolute_difference_in_changes_between_members_as_percent_of_their_mean_size": 4.8}, "r²SCAN against HSE06": {"on_each_member's_sign": {"agree": 2, "disagree": 0}, "on_each_pair's_order": {"agree": 1, "disagree": 0}, "mean_difference": -0.045, "mean_absolute_difference_as_percent_of_the_mean_size": 4.5, "mean_absolute_difference_in_changes_between_members_as_percent_of_their_mean_size": 14.3}}}]}